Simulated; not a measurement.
{"formula": "CaLa5In3", "space_group": "P-62m", "property": "surface energy and work function", "of": {"face": "(1 0 -1 1)", "termination": "half a plane of LaIn, with La at 0.32 Å beneath it as cut"}, "method": {"name": "r²SCAN on a slab", "program": "dft", "known_error": "In our r²SCAN tests on four faces of Fe and Ni, work functions were 0.25 to 1.0 eV too low, and Fe's mean surface energy matched measurement; other magnets' are untested."}, "notes": ["The slab was started in the crystal's magnetic order, and no other was tried at the face.", "The surface stress is rough: in our test on one face of a metal, it went from 0.8 to 1.9 N/m with the mesh and the thickness.", "The moments are sizes, for each element's outermost atoms, however deep those lie. Each is within a sphere whose radius is about 0.4 of its atom's shortest bond, so a change in that bond at the face changes the value by that alone.", "The cut leaves half of one plane on each side, and a face that ends in a whole plane can have very different values.", "The cut breaks 16.5 La–In (3.28 to 3.85 Å), 9.2 La–La (3.19 to 3.78 Å), 2.8 Ca–In (3.64 Å), 2.8 Ca–La (3.78 Å) and 0.9 Ca–Ca (3.48 Å) bonds per nm², for the two new faces together.", "The slab is bare and stoichiometric. A learned potential (PET-OMat) chose its cut and starting positions, from which r²SCAN relaxed it, with its middle held. A reconstruction may have been missed, and no other thickness was tried."], "caution": "Some of these results are doubtful; see the notes after them.", "structure": {"cell": {"a": 9.834, "c": 7.078}, "sites": [["Ca", "2e", 0, 0, 0.2457], ["La", "3f", 0.3415, 0, 0], ["La", "3g", 0.6744, 0, 0.5], ["La", "4h", "1/3", "2/3", 0.2744], ["In", "3f", 0.6748, 0, 0], ["In", "3g", 0.3362, 0, 0.5]], "relaxed_in": "r²SCAN", "starting_structure": "a calculated one from the Alexandria database", "slab": {"atoms": 72, "thickness_A": 10.9, "surface_cell": {"a": 9.83, "b": 22.15, "gamma": 90.0}}}, "values": {"surface_energy_J_per_m2": 0.91, "work_function_eV": 2.94, "tensile_surface_stress_averaged_over_directions_N_per_m": 0.7, "outer_atoms_move_out_from_slab_middle_A": {"In": -0.47, "La": -0.22}, "moment_within_spheres_of_topmost_atoms_μB": {"La": 0.04}, "their_moment_within_spheres_in_the_crystal_μB": {"La": 0.09}}, "ground_state": {"method": "r²SCAN", "program": "dft", "energy_above_hull_meV_per_atom": 0, "magnetic_order": "ferromagnetic"}, "notes_on_the_results": {"notes": ["Those differ slightly, which adds to the error of any difference between the runs, and can by itself fail a check.", "The final run, on a finer mesh than the relaxation's, leaves forces of up to 0.09 eV/Å, so the moves are rough.", "Another cut of this face gives 0.89 J/m², as the mean of its two sides.", "Another cut of this face gives 0.89 J/m².", "The remaining notes are on the crystal's structure and ground state.", "The crystal's relaxation began in space group P6_3/mcm with 18 atoms in the primitive cell, and didn't keep that symmetry.", "DFT often gives a metal weak moments that the real one lacks, so this one's may not be real."]}, "run_times": {"this_property": ["The learned potential PET-OMat, first guess at the structure, which DFT may not use (36 atoms): 11 s on 4 vCPUs (AMD EPYC).", "The learned potential PET-OMat, screening and relaxations of candidate slabs, 4 runs: from 80 s (at most 96 atoms, 1 face) to 3.2 min (at most 96 atoms, 4 faces) on 16 vCPUs (AMD EPYC), summing to 8.9 min.", "r²SCAN relaxation in a fixed cell (72 atoms, 12 k-points, spin-polarised, cell with vacuum, 5 steps): 4.1 h on 16 vCPUs (AMD EPYC).", "r²SCAN single point, 7 runs (spin-polarised): from 4.4 min (72 atoms, 120 k-points) to 17 min (72 atoms, 18 k-points, cell with vacuum) on 32 vCPUs, summing to 72 min.", "r²SCAN single point, 3 runs (36 atoms, spin-polarised): from 87 s (180 k-points) to 3.6 min (36 k-points, cell with vacuum) on 16 vCPUs, summing to 8.4 min.", "r²SCAN relaxation in a fixed cell (36 atoms, 16 k-points, spin-polarised, cell with vacuum, 7 steps): 2.1 min on 16 vCPUs (AMD EPYC).", "r²SCAN relaxation in a fixed cell, 4 runs (72 atoms, spin-polarised, cell with vacuum): from 7.8 min (8 k-points, 6 steps) to 63 min (12 k-points, 12 steps) on 32 vCPUs, summing to 97 min.", "Together these used 162 vCPU-hours.", "These runs were for 6 cuts of its faces together."]}}